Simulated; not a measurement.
{"material": "P-62m Pd₂Ge(11-21) on P6₃/mmc Hf(10-11)", "family": "joints between two conductors", "design": {"substrate": "Hf", "film": "Pd2Ge", "fit": 1}, "method": "One abrupt interface between two stoichiometric slabs in vacuum, at 0 K, with the film strained to the substrate. Indices are on the axes of each space group's standard setting. Each crystal was relaxed beforehand in r²SCAN+rVV10 in VASP. The learned potential PET-MAD ranked its faces and endings, and with D3 chose the arrangement, and but for magnetic metals and some other magnets set the film's thinning and inner displacements and each slab's far face, which DFT holds as they are. r²SCAN+rVV10 in our DFT code (PAW, 480 eV, dipole correction) relaxed up to 6 Å on each side of the interface, and the same atoms of each slab alone, for up to three pairs of endings. The values are those of the pair with the highest work of separation less the cost of its two cuts, which is the potential's less what the bare slabs gain in DFT.", "check_against_measurements": {"summary": "The works were compared with published values for 30 pairs. The 6 pairs of solid elements, whose values rest on estimated surface energies, were 0.27 J/m² off (root mean square), but the 24 of a metal on a carbide, nitride or boride, mostly measured as liquid drops and then raised by 28% (the median by which the solid metals' calculated surface energies exceed their liquids' measured surface tensions), were 1.3 J/m² too high on average, and their differences hardly beat predicting none (1.15 against 1.26 J/m²). The work functions of 41 faces, nearly all of elements, were 0.31 eV off, and 0.11 eV too low on average. Works between other compounds, and the distance, are unchecked. About a fifth of the library was added after this comparison: most of its magnets, ordered alloys and semimetals, every crystal of over 24 atoms, and those with Pr, Nd or a noble gas.", "properties": {"work of separation": {"bar": "missed, with an error in a change of 1.18 J/m², against a bar of 0.45 and 1.44 for predicting no change", "least_change_taken_as_resolved": "1.45 J/m²"}, "contact potential": {"bar": "missed, with an error in a change of 0.41 eV, against a bar of 0.30 and 0.82 for predicting no change", "least_change_taken_as_resolved": "0.45 eV"}}}, "warnings": ["Nothing tests how far the two crystals would react in time, or whether this interface could be grown. Other faces, endings or oxygen contents can give very different values."], "substrate": {"formula": "Hf", "space_group": "P6_3/mmc", "lattice_lengths_A": [3.183, 3.183, 5.022], "face": "(10-11)", "cells_in_the_ending": 1, "outer_planes_before_relaxing": "Hf, Hf at 0.4 Å, Hf at 2.4 Å, Hf at 2.8 Å", "bare_work_function_eV": 3.99}, "film": {"formula": "Pd2Ge", "space_group": "P-62m", "lattice_lengths_A": [6.668, 6.668, 3.485], "face": "(11-21)", "cells_in_the_ending": 1, "outer_planes_before_relaxing": "Pd₂Ge₂, Pd₃ at 0.7 Å, PdGe at 1.2 Å, Pd₂Ge₂ at 2.5 Å", "on_the_relaxed_bare_face": "each element's outermost atom lies at a depth of 0.0 Å for Ge and 0.1 Å for Pd", "note": "The lattice lengths are the unstrained crystal's, and the bare levels the strained film's.", "bare_work_function_eV": 4.94}, "fit": "1 cell of Pd₂Ge(11-21) on 3 of Hf(10-11), with [2-1-1-3] along [1-10-1], in 54.7 Å² and 75 atoms; the film is strained by −0.8% and −1.0% in the plane and +1.2% along its normal", "values": {"work_of_separation_J_per_m2": 3.96, "shortest_distance_across_A": 2.67, "contact_potential_eV": 0.94}, "standard_errors": {}, "definitions": {"work_of_separation_J_per_m2": "The energy to part the interface into two relaxed slabs, with the film still strained.", "shortest_distance_across_A": "The shortest distance between an atom of the substrate and one of the film.", "contact_potential_eV": "The film's work function less the substrate's, on the bare faces that join."}, "search": ["the learned potential PET-MAD, with D3's dispersion, relaxed 32 placings, and has a work of separation of 3.95 J/m² for this one", "Hf ends, before relaxing and in one cell of its face, in Hf, Hf at 0.4 Å, Hf at 2.4 Å, Hf at 2.8 Å", "Pd₂Ge ends, before relaxing and in one cell of its face, in Pd₂Ge₂, Pd₃ at 0.7 Å, PdGe at 1.2 Å, Pd₂Ge₂ at 2.5 Å"], "other_endings": [], "bonding": "shortest distance across 2.67 Å (Pd–Hf, the film's atom first); contacts within 1.17 times their covalent radii and 0.7 Å of both atoms' shortest: Pd–Hf 27.4 per nm² at 2.67–3.57 Å, Ge–Hf 11.0 per nm² at 2.71–2.92 Å", "structure": {"cell_A": [[-4.774, -5.729, 0.0], [4.774, -5.729, 0.0], [0.0, 0.0, 35.84]], "symbols": "Hf Hf Hf Hf Hf Hf Hf Hf Hf Hf Hf Hf Hf Hf Hf Hf Hf Hf Hf Hf Hf Hf Hf Hf Hf Hf Hf Hf Hf Hf Ge Pd Pd Pd Pd Pd Pd Ge Ge Ge Pd Pd Pd Pd Pd Pd Ge Ge Ge Pd Pd Pd Pd Pd Pd Ge Ge Ge Pd Pd Pd Pd Pd Pd Ge Ge Ge Pd Pd Pd Pd Pd Pd Ge Ge", "substrate_atoms": 30, "positions_from_the_learned_potential_A": [[-1.59, -4.57, 6.6], [3.18, -7.15, 6.97], [0.0, -3.3, 8.85], [-0.0, -0.21, 9.33], [-1.59, -1.99, 11.34], [-0.0, -4.64, 11.74], [0.01, -0.69, 13.8], [-1.61, -3.33, 14.19], [-0.01, -5.18, 16.13], [-0.09, -2.09, 16.64], [1.59, -4.57, 6.6], [-3.19, -7.15, 6.97], [-1.59, -9.03, 8.85], [-1.59, -5.93, 9.33], [1.59, -1.99, 11.34], [3.18, -4.64, 11.74], [-1.58, -6.41, 13.75], [1.56, -3.33, 14.19], [3.19, -5.14, 16.15], [-1.68, -7.84, 16.56], [0.0, -10.3, 6.6], [-0.0, -7.15, 6.97], [1.59, -9.03, 8.85], [1.59, -5.93, 9.33], [0.0, -7.72, 11.34], [-3.18, -4.64, 11.74], [1.6, -6.41, 13.75], [-0.02, -9.07, 14.19], [-3.15, -5.14, 16.16], [1.53, -7.81, 16.54], [0.48, -2.04, 29.24], [-1.92, -7.76, 29.05], [0.86, -7.77, 28.59], [-1.4, -3.51, 28.65], [3.37, -6.3, 28.65], [-3.38, -5.55, 28.11], [1.4, -4.26, 28.11], [-0.72, -9.73, 28.22], [-0.71, -5.81, 28.22], [2.58, -7.77, 26.82], [0.26, -2.04, 26.71], [-1.73, -7.76, 26.28], [0.69, -9.3, 26.21], [0.69, -6.23, 26.21], [3.44, -5.48, 25.87], [-1.34, -4.33, 25.87], [1.31, -3.94, 25.57], [-3.46, -5.86, 25.58], [0.06, -7.76, 24.37], [2.54, -7.77, 24.32], [0.54, -2.04, 23.87], [-1.79, -9.28, 23.82], [-1.81, -6.25, 23.81], [0.95, -5.51, 23.42], [0.95, -10.03, 23.42], [-1.18, -3.95, 23.2], [3.6, -5.86, 23.21], [-2.46, -7.75, 21.96], [0.0, -7.76, 21.88], [2.77, -7.79, 21.41], [0.46, -3.56, 21.4], [0.43, -0.54, 21.39], [-1.6, -5.45, 21.02], [3.18, -4.33, 21.04], [1.07, -9.67, 20.73], [1.13, -5.86, 20.74], [-0.31, -2.13, 19.53], [-2.58, -7.73, 19.45], [0.22, -7.6, 18.98], [-2.25, -3.51, 18.71], [2.66, -6.38, 18.7], [-4.19, -5.61, 18.59], [0.76, -4.26, 18.55], [-1.25, -9.67, 18.59], [-1.42, -5.76, 18.45]], "relaxed_positions_A": [[-1.59, -4.57, 6.6], [3.18, -7.15, 6.97], [0.0, -3.3, 8.85], [-0.0, -0.21, 9.33], [-1.59, -1.99, 11.34], [0.0, -4.64, 11.74], [0.0, -0.69, 13.78], [-1.6, -3.31, 14.18], [-0.0, -5.18, 16.14], [-0.02, -2.09, 16.61], [1.59, -4.57, 6.6], [-3.19, -7.15, 6.97], [-1.59, -9.03, 8.85], [-1.59, -5.93, 9.33], [1.59, -1.99, 11.34], [3.18, -4.64, 11.74], [-1.57, -6.4, 13.72], [1.57, -3.32, 14.14], [3.19, -5.13, 16.15], [-1.63, -7.86, 16.51], [0.0, -10.3, 6.6], [-0.0, -7.15, 6.97], [1.59, -9.03, 8.85], [1.59, -5.93, 9.33], [0.0, -7.72, 11.34], [-3.18, -4.64, 11.74], [1.6, -6.42, 13.76], [0.0, -9.04, 14.15], [-3.13, -5.16, 16.15], [1.56, -7.83, 16.55], [0.42, -2.03, 29.23], [-1.97, -7.76, 29.03], [0.8, -7.76, 28.58], [-1.46, -3.5, 28.64], [3.31, -6.29, 28.64], [-3.44, -5.54, 28.1], [1.34, -4.25, 28.1], [-0.78, -9.72, 28.21], [-0.77, -5.8, 28.21], [2.52, -7.76, 26.81], [0.2, -2.03, 26.7], [-1.79, -7.76, 26.27], [0.63, -9.29, 26.19], [0.63, -6.22, 26.19], [3.38, -5.48, 25.85], [-1.39, -4.32, 25.85], [1.25, -3.93, 25.56], [-3.52, -5.86, 25.56], [0.01, -7.76, 24.36], [2.48, -7.76, 24.31], [0.49, -2.03, 23.86], [-1.85, -9.28, 23.8], [-1.87, -6.24, 23.8], [0.9, -5.5, 23.41], [0.89, -10.03, 23.41], [-1.23, -3.94, 23.18], [3.54, -5.86, 23.2], [-2.48, -7.74, 21.94], [-0.01, -7.75, 21.86], [2.75, -7.8, 21.37], [0.44, -3.57, 21.39], [0.4, -0.52, 21.38], [-1.62, -5.45, 21.01], [3.17, -4.3, 21.01], [1.08, -9.67, 20.7], [1.14, -5.85, 20.74], [-0.3, -2.09, 19.5], [-2.6, -7.72, 19.43], [0.22, -7.59, 18.94], [-2.19, -3.5, 18.68], [2.67, -6.36, 18.66], [-4.19, -5.55, 18.58], [0.74, -4.26, 18.54], [-1.3, -9.64, 18.56], [-1.45, -5.78, 18.45]], "largest_force_eV_per_A": 0.013}, "run_times": ["structure search with the learned potential PET-MAD and D3 (75 atoms): 104 s on 16 vCPUs (AMD EPYC).", "r²SCAN+rVV10 relaxation of a slab in our DFT code, 3 runs (30 to 75 atoms): 46 to 178 s each on 16 vCPUs (Intel Xeon).", "r²SCAN+rVV10 single point of a slab in our DFT code, 3 runs (30 to 75 atoms): 32 to 292 s each on 16 vCPUs (AMD EPYC, Intel Xeon)."]}